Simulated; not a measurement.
{"formula": "MoSeS", "space_group": "R3m", "property": "Seebeck coefficient against doping and temperature", "of": {"carriers": "electrons"}, "method": {"name": "Boltzmann equation at a constant relaxation time, on HSE06's bands with spin–orbit coupling, as our own script fitted them to its levels and r²SCAN's", "program": "The DFT code and BoltzTraP2 26.3.1", "known_error": "In our tests on 16 doped crystals with gaps under 1 eV in r²SCAN, it missed 66 measured coefficients by 20 μV/K in the median, and nine in ten by under 70."}, "notes": ["BoltzTraP2 interpolated the bands from 421 k-points that symmetry leaves distinct, and misses further points near the edges by about 1 meV.", "Each mass is that of one parabolic band with as many electrons and the same conductivity or Seebeck coefficient.", "The values without an axis are for grains of all orientations side by side.", "While one sign of carrier conducts, the coefficient depends on how the relaxation time changes with energy, and not on its length. The second set of values has scattering in proportion to the density of states, which in doped crystals missed measurements by more, nearly always falling short, and sometimes had the wrong sign.", "Doping only moves the Fermi level in the static crystal's bands, which is crude at 10²¹ per cm³. Phonon drag and polarons are left out, and whether the crystal can be so doped or so heated isn't calculated."], "caution": "Some of these results are doubtful; see the notes after them.", "structure": {"cell": {"a": 3.24, "c": 19.014}, "sites": [["Mo", "3a", 0, 0, 0], ["Se", "3a", 0, 0, 0.4223], ["S", "3a", 0, 0, 0.2534]], "relaxed_in": "r²SCAN+rVV10", "starting_structure": "a calculated one from the Open Quantum Materials Database"}, "values": {"net_doping_per_cm3": [1e+18, 1e+19, 1e+20, 1e+21], "seebeck_coefficient_microvolt_per_K": {"300 K": [-619, -422, -238, -85], "600 K": [-721, -523, -327, -146], "900 K": [-768, -574, -376, -187]}, "seebeck_coefficient_with_scattering_by_density_of_states_microvolt_per_K": {"300 K": [-502, -308, -144, -53], "600 K": [-638, -440, -251, -96], "900 K": [-678, -506, -311, -133]}, "seebeck_coefficient_by_axis_microvolt_per_K": {"a": {"300 K": [-627, -430, -243, -84], "600 K": [-720, -522, -326, -142], "900 K": [-764, -569, -372, -181]}, "c": {"300 K": [-596, -400, -222, -90], "600 K": [-722, -524, -330, -158], "900 K": [-780, -586, -389, -203]}}, "conductivity_over_relaxation_time_1e18_per_ohm_m_s": {"300 K": [0.044, 0.44, 4.3, 38], "600 K": [0.039, 0.39, 3.8, 35], "900 K": [0.034, 0.34, 3.4, 31]}, "conductivity_over_relaxation_time_by_axis_1e18_per_ohm_m_s": {"a": {"300 K": [0.048, 0.48, 4.9, 44], "600 K": [0.044, 0.44, 4.3, 40], "900 K": [0.038, 0.38, 3.8, 35]}, "c": {"300 K": [0.036, 0.36, 3.3, 27], "600 K": [0.029, 0.29, 2.8, 26], "900 K": [0.026, 0.26, 2.6, 25]}}, "undoped_seebeck_coefficient_microvolt_per_K": {"900 K": -67}, "undoped_seebeck_coefficient_with_scattering_by_density_of_states_microvolt_per_K": {"900 K": 618}, "undoped_seebeck_coefficient_by_axis_microvolt_per_K": {"a": {"900 K": -64}, "c": {"900 K": -77}}, "undoped_conductivity_over_relaxation_time_1e18_per_ohm_m_s": {"900 K": 0.003}, "undoped_conductivity_over_relaxation_time_by_axis_1e18_per_ohm_m_s": {"a": {"900 K": 0.0033}, "c": {"900 K": 0.0023}}, "undoped_carriers_of_each_sign_per_cm3": {"900 K": 4.3e+16}, "fermi_level_above_the_conduction_band_bottom_eV": {"300 K": [-0.11, -0.05, 0.02, 0.13], "600 K": [-0.29, -0.17, -0.05, 0.11], "900 K": [-0.5, -0.32, -0.14, 0.07]}, "conductivity_mass_in_electron_masses": {"300 K": [0.64, 0.64, 0.65, 0.73], "600 K": [0.73, 0.73, 0.73, 0.81], "900 K": [0.83, 0.83, 0.84, 0.9]}, "seebeck_mass_in_electron_masses": {"300 K": [2.6, 2.7, 2.9, 3.0], "600 K": [2.9, 2.9, 2.9, 2.9], "900 K": [2.9, 2.9, 2.9, 2.8]}, "highest_power_factor_over_relaxation_time_1e10_W_per_m_K2_s": {"300 K": 33, "600 K": 75, "900 K": 110}, "doping_at_that_power_factor_per_cm3": {"300 K": 4e+20, "600 K": 9e+20, "900 K": 1e+21}, "seebeck_coefficient_at_that_power_factor_microvolt_per_K": {"300 K": -138, "600 K": -157, "900 K": -187}, "gap_of_these_bands_eV": 1.33}, "ground_state": {"method": "r²SCAN+rVV10", "program": "dft", "energy_above_hull_meV_per_atom": 7, "magnetic_order": "none"}, "notes_on_the_results": {"notes": ["The bands are r²SCAN's, corrected by a fit to HSE06's own levels at 73 k-points. Near the edges the fit misses a point that is left out of it by about 5 meV, on average.", "The bands have a gap of 1.33 eV, against a gap of 0.93 eV in r²SCAN with spin–orbit coupling.", "Within 0.3 eV of their bottom, the conduction bands have minima at a point near k = (0.19, 0.19, 0) (6 valleys, with one spin), at a point near k = (0.33, 0.33, 0.37) (2 valleys, with one spin, 0.04 eV higher), at a point near k = (0.18, 0.18, 0) (6 valleys, with one spin, 0.04 eV higher) and at a point near k = (0.33, 0.33, 0.12) (2 valleys, with one spin, 0.07 eV higher). Here k is in the reciprocal axes of the conventional cell. Valleys with a barrier of under 15 meV between them count as one. Where the coupling parts the spins, a valley that is named for a point may lie beside it.", "At 900 K and light doping, the undoped crystal's own electrons and holes shrink the second set's values, which then hang on the gap.", "The undoped values hang on the gap, and the coefficient above all on the assumption that electrons and holes have the same relaxation time. At 900 K the two sets disagree even in its sign, so the bands alone don't settle it. At 900 K they hold only for a perfect crystal, since a real one's defects can outnumber so few carriers. At 300 and 600 K the gap is too wide for the sums to give them.", "The highest power factor is sought among the dopings of 10¹⁷ to 10²¹ per cm³ that give the coefficient the carriers' own sign, and leave the Fermi level within 0.5 eV of the gap. At 900 K it is still rising at one of those limits.", "The remaining notes are on the crystal's structure and ground state.", "At its size, the gap in r²SCAN+rVV10 is typically 20 to 40% too narrow, by our tests, and can be under half the real one."]}, "run_times": {"this_property": ["r²SCAN single point, 2 runs (3 atoms): 4 s (196 k-points) and 4 s (722 k-points) on 4 vCPUs (AMD EPYC).", "r²SCAN single point with band energies, 2 runs (3 atoms, 196 k-points): 3 s (bands at 37 k-points) and 5 s (bands at 151 k-points) on 4 vCPUs (AMD EPYC).", "r²SCAN+SOC single point with band energies, 4 runs (3 atoms, 196 k-points): from 9 s (bands at 28 k-points) to 16 s (bands at 97 k-points) on 4 vCPUs (AMD EPYC), summing to 48 s.", "r²SCAN+SOC single point with band energies (3 atoms, 196 k-points, bands at 206 k-points): 10 s on 16 vCPUs (AMD EPYC).", "Gaussian-process model of a hybrid's correction to the bands, 3 runs: 2 to 3 s each on 4 vCPUs (AMD EPYC), summing to 7 s.", "HSE06+SOC single point with band energies, 2 runs (3 atoms, 196 k-points, light settings): 48 s (bands at 25 k-points) and 65 s (bands at 20 k-points) on 16 vCPUs (AMD EPYC).", "BoltzTraP2, band interpolation and Boltzmann transport (3 atoms, 6 bands, 421 irreducible k-points): 12 s on 4 vCPUs (AMD EPYC).", "BoltzTraP2, band interpolation and search for valleys (3 atoms, 6 bands, 421 irreducible k-points): 8 s on 4 vCPUs (AMD EPYC).", "Together these used 39 vCPU-minutes."]}}